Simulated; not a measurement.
{"formula": "C13H7F4N", "space_group": "P2_1", "property": "refractive index and optical absorption", "method": {"name": "r²SCAN+rVV10 by independent particles, moved to HSE06's gap, without excitons, local fields, phonons or spin–orbit coupling", "program": "dft", "known_error": "In our tests on three crystals of molecules or rare-gas atoms the refractive index was 6 to 9% too high, partly because their relaxed cells are denser than the measured ones."}, "notes": ["Local fields, which are strong in a molecule or a molecular ion, would lower the index most along its bonds, and can halve the birefringence.", "The onsets rest on HSE06's gap, which is too narrow in such crystals, and leave out excitons, which lower a real edge and so take back much of that error, or reverse it. In our two tests, that gap lay 0.3 and 0.4 eV above the measured edge of absorption.", "Coordinates of k are in the reciprocal axes of the conventional cell.", "The remaining notes are on the crystal's structure and ground state.", "In a crystal of molecules, the gap in r²SCAN+rVV10 was typically 35 to 45% narrower than by G₀W₀ in our tests."], "values": {"refractive_index_at_long_wavelengths": 1.84, "electronic_permittivity": 3.38, "refractive_index_at_589_nm": 1.94, "refractive_index_at_589_nm_by_polarisation": {"along b": 1.57, "nearly perpendicular to the bc plane": 1.87, "at 3° from c": 2.3}, "birefringence_at_long_wavelengths": 0.572, "birefringence_at_589_nm": 0.73, "abbe_number": 9.7, "onset_of_direct_absorption_at_1_per_μm_eV": 3.57, "onset_above_band_gap_eV": 0.52, "onset_of_direct_absorption_at_10_per_μm_eV": 3.58, "direct_absorption_at_589_nm_per_μm": 0, "efficiency_of_an_ideal_solar_cell_0.5_μm_thick_by_direct_absorption_percent": 0.8}, "structure": {"cell": {"a": 10.88, "b": 3.61, "c": 12.903, "beta": 98.45}, "sites": [["C", "2a", 0.122, 0.0098, 0.131], ["C", "2a", 0.1317, 0.504, 0.646], ["C", "2a", 0.1412, 0.9396, 0.0292], ["C", "2a", 0.1551, 0.4248, 0.546], ["C", "2a", 0.2154, 0.9374, 0.2147], ["C", "2a", 0.2216, 0.6499, 0.724], ["C", "2a", 0.2531, 0.7854, 0.0076], ["C", "2a", 0.2732, 0.5, 0.5237], ["C", "2a", 0.274, 0.6865, 0.9024], ["C", "2a", 0.3268, 0.7946, 0.1939], ["C", "2a", 0.3384, 0.7262, 0.6957], ["C", "2a", 0.3454, 0.717, 0.0923], ["C", "2a", 0.3654, 0.6535, 0.596], ["H", "2a", 0.0341, 0.1204, 0.1472], ["H", "2a", 0.0702, 0.0019, 0.9637], ["H", "2a", 0.0849, 0.3027, 0.488], ["H", "2a", 0.2031, 0.9909, 0.295], ["H", "2a", 0.3646, 0.5658, 0.8951], ["H", "2a", 0.4081, 0.8562, 0.7525], ["H", "2a", 0.456, 0.715, 0.575], ["N", "2a", 0.1901, 0.7299, 0.8225], ["F", "2a", 0.0179, 0.427, 0.6694], ["F", "2a", 0.2985, 0.4178, 0.4271], ["F", "2a", 0.4194, 0.7215, 0.2719], ["F", "2a", 0.4551, 0.568, 0.0777]], "relaxed_in": "r²SCAN+rVV10", "starting_structure": "a measured one from the Crystallography Open Database"}, "ground_state": {"method": "r²SCAN+rVV10", "program": "dft", "energy_above_hull_meV_per_atom": 361, "magnetic_order": "none"}, "notes_on_the_results": {"notes": ["Every transition is moved up by 0.76 eV, which makes the least direct gap 3.57 eV, as in HSE06. The band gap in HSE06 is 3.04 eV, and without phonons nothing is absorbed between the two.", "The transition across r²SCAN+rVV10's least direct gap, at the zone-boundary point k = (0, 0, 0.5), is allowed: its Kane energy 2|p|²/m is 1.41 eV, as a mean over polarisations. That is summed over the 2 transitions within about 0.03 eV of the lowest. Another strong transition lies only 0.06 eV higher, and isn't counted.", "Some polarisation reaches 1 per μm at 3.57 eV, and at 4.28 eV all of them do, a spread of 0.71 eV. The first polarisation lies along c and the last along b, 90° apart. In between, the strongest absorption falls back to 0.00 per μm, at 4.08 eV.", "Up to 11 eV, the mean ε₂, smoothed by 0.1 eV, has 6 peaks, of which the lowest in energy and the most prominent are 9.3 at 3.7 eV, 2.4 at 4.5 eV, 1.9 at 5.2 eV and 5.7 at 6.1 eV.", "Sunlight (AM1.5G) offers 1.6 mA/cm² above the band gap of 3.04 eV, of which a film 500 nm thick on a mirror, with no reflection at its front, absorbs 0.3 by direct transitions. With only the radiative loss of a perfect absorber with that gap, a film's efficiency would be 0.8%. With so indirect a gap a real film also absorbs with a phonon's help, as silicon does, and could be far more efficient."]}, "run_times": {"this_property": ["HSE06 single point with band energies (50 atoms, 24 k-points, bands at 7 k-points): 66 s on 32 vCPUs (Intel Xeon).", "r²SCAN+rVV10 single point with independent-particle optics (50 atoms, 42 k-points, 213 bands, k·p interpolation between the k-points): 35 s on 16 vCPUs (AMD EPYC).", "r²SCAN+rVV10 single point with independent-particle optics (50 atoms, 42 k-points, 1 k-point for the optics, 71 empty bands): 36 s on 16 vCPUs (AMD EPYC).", "Together these used 54 vCPU-minutes."]}}